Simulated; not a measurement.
{"formula": "HgTe", "space_group": "Fm-3m", "property": "band gap", "method": {"name": "HSE06, without phonons or spin–orbit coupling", "program": "dft", "known_error": "In our tests HSE06 closed several narrow gaps, of up to 0.3 eV, and an optical one of 0.75 eV. A zero can also be false where the real crystal has a lower symmetry."}, "notes": ["The calculation keeps the crystal's symmetry, so it could miss a gap that needs orbitals or charges to order, or atoms to pair.", "The remaining notes are on the crystal's structure and ground state.", "A real form can lie above another if it is made at high pressure or temperature. DFT can also misrank two forms, as r²SCAN puts rutile above anatase, and hcp Co above bcc."], "values": {"band_gap_eV": 0.0, "band_gap_with_spin_orbit_eV": null}, "measured": ["Measured on HgTe (F-43m): band gap 0.0 eV (300 K).", "Measured on HgTe (zincblende, F-43m): band gap 0.0 eV (298 K, zero-gap, direct)."], "structure": {"cell": {"a": 6.045}, "sites": [["Hg", "4a", 0, 0, 0], ["Te", "4b", 0.5, 0.5, 0.5]], "relaxed_in": "r²SCAN+rVV10", "starting_structure": "a calculated one from the Materials Project"}, "ground_state": {"method": "r²SCAN+rVV10", "program": "dft", "energy_above_hull_meV_per_atom": 94, "band_gap_eV": 0.0, "band_gap_with_spin_orbit_eV": 0.0, "magnetic_order": "none"}, "notes_on_the_results": {"notes": ["HSE06 with spin–orbit coupling wasn't run, since so plain a metal would have no gap with it either.", "The remaining notes are on the crystal's structure and ground state.", "The crystal lies 94 meV per atom above another structure of this formula, a measured one (COD 1537778) in space group F-43m."]}, "run_times": {"this_property": ["HSE06 single point with band energies (2 atoms, 7×7×7 k-mesh, bands at 4 k-points): 18 s on 16 vCPUs (AMD EPYC)."]}}